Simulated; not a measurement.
{"formula": "Sc2CuSi", "space_group": "P2_1/m", "property": "plasma frequency and Fermi velocity", "method": {"name": "r²SCAN", "program": "The DFT code and BoltzTraP2 26.3.1", "known_error": "In our tests on 28 metals, its plasma frequencies missed the measured ones by 13% in the median and were mostly too high, most of all in the magnets Fe and FeSn, at 1.7 and 2.6 times the measured."}, "notes": ["BoltzTraP2 interpolated the bands from 2832 irreducible k-points. The sums over the Fermi surface are at 300 K, without spin–orbit coupling. The plasma frequency is Drude's, unscreened. All electrons are taken to have one mean free path λ, which isn't calculated. Correlations that make electrons heavier are left out.", "These are the figures of the magnetic order that is given, and can change much with that order."], "caution": "The crystal's structure or ground state is in some doubt; see the notes after the results.", "values": {"plasma_frequency_eV": 2.66, "rms_fermi_velocity_1e5_m_per_s": 2.83, "resistivity_times_mean_free_path_1e-16_ohm_m2": 21.0, "lowest_plasma_frequency_eV": 2.2, "highest_plasma_frequency_eV": 3.06, "resistivity_times_mean_free_path_along_best_axis_1e-16_ohm_m2": 17.0, "resistivity_times_mean_free_path_along_worst_axis_1e-16_ohm_m2": 29.9, "spin_polarisation_of_current_percent": 34}, "structure": {"cell": {"a": 5.454, "b": 3.948, "c": 7.108, "beta": 109.27}, "sites": [["Sc", "2e", 0.1992, 0.25, 0.4154], ["Sc", "2e", 0.2104, 0.25, 0.9348], ["Cu", "2e", 0.6328, 0.25, 0.78], ["Si", "2e", 0.6477, 0.25, 0.2897]], "relaxed_in": "r²SCAN", "starting_structure": "a calculated one from the Alexandria database"}, "ground_state": {"method": "r²SCAN", "program": "dft", "energy_above_hull_meV_per_atom": 36, "magnetic_order": "ferromagnetic"}, "notes_on_the_results": {"notes": ["The plasma frequency is 3.06 eV along c, 2.64 along b and 2.20 normal to the bc plane, with a root mean square of 2.66.", "The resistivity times λ is 17.0 × 10⁻¹⁶ Ω m² along c, 19.8 along b and 29.9 normal to the bc plane, with a harmonic mean of 21.0.", "The mean plasma frequency is 2.17 eV for the majority spin and 1.53 eV for the minority spin, which add in squares. In these sums the two spins have 0.42 and 0.19 states per eV and atom, with root-mean-square velocities of 2.79 and 2.91 × 10⁵ m/s. With one relaxation time, the current's spin polarisation is 34%, in favour of the majority spin.", "The remaining notes are on the crystal's structure and ground state.", "DFT often gives a metal weak moments that the real one lacks, so this one's may not be real."]}, "run_times": {"this_property": ["r²SCAN single point with band energies, 11 runs (8 atoms, 616 k-points, spin-polarised): from 23 s (bands at 144 k-points) to 36 s (bands at 708 k-points) on 16 vCPUs (AMD EPYC), summing to 5.6 min.", "BoltzTraP2, band interpolation and Boltzmann transport, 4 runs (8 atoms, 13 bands): from 4 s (144 irreducible k-points) to 56 s (2,832 irreducible k-points) on 4 vCPUs (AMD EPYC), summing to 74 s.", "Together these used 95 vCPU-minutes."]}}